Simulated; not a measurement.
{"formula": "RbAg2Br2Cl", "space_group": "P2_1/m", "property": "effective masses", "method": {"name": "r²SCAN+rVV10 without spin–orbit coupling or phonons, as the bare bands' conductivity masses, averaged over each edge's carriers at 300 K", "program": "The DFT code and BoltzTraP2 26.3.1", "known_error": "We have no test on bands as narrow as its holes', whose masses depend strongly on the functional, and whose real carriers often hop as small polarons, while in our tests the electrons' masses of 12 semiconductors were 8% off HSE06's."}, "notes": ["A carrier's mass is the harmonic mean over directions.", "The distance to the next band is the least at one k-point, among the states within 0.1 eV of the edge.", "Coordinates of k are in the reciprocal axes of the conventional cell.", "The remaining notes are on the crystal's structure and ground state.", "r²SCAN+rVV10 puts Cu's and Ag's filled d levels too high, so such a compound's gap is typically 1 to 2 eV too narrow, and can close."], "structure": {"cell": {"a": 7.54, "b": 5.822, "c": 8.255, "beta": 107.24}, "sites": [["Rb", "2e", 0.132, 0.25, 0.3291], ["Ag", "4f", 0.4042, 0.002, 0.8225], ["Br", "2e", 0.6207, 0.25, 0.4492], ["Br", "2e", 0.7275, 0.25, 0.9368], ["Cl", "2e", 0.1029, 0.25, 0.7264]], "relaxed_in": "r²SCAN+rVV10", "starting_structure": "a calculated one, made by putting other elements into a structure from the Materials Project or the Crystallography Open Database and relaxing it with the learned potential PET-OMat"}, "values": {"electron_mass_mₑ": 0.48, "electron_masses_by_direction_mₑ": {"at 8° from c": 0.42, "at 8° from the normal to the bc plane": 0.5, "along b": 0.52}, "electron_density_of_states_mass_mₑ": 0.46, "effective_density_of_conduction_states_at_300_K_per_cm3": 7.9e+18, "conduction_bottom_at": "Γ", "distance_to_the_next_conduction_band_eV": 2.42, "hole_mass_mₑ": 4.9, "hole_masses_by_direction_mₑ": {"at 13° from c": 4.0, "along b": 4.2, "at 13° from the normal to the bc plane": 8.2}, "hole_density_of_states_mass_mₑ": 7.2, "effective_density_of_valence_states_at_300_K_per_cm3": 4.9e+20, "valence_top_at": "near k = (0.5, 0.2, 0)", "distance_to_the_next_valence_band_eV": 0.02}, "ground_state": {"method": "r²SCAN+rVV10", "program": "dft", "energy_above_hull_meV_per_atom": 47, "magnetic_order": "none"}, "run_times": {"this_property": ["r²SCAN+rVV10 single point with band energies, 6 runs (12 atoms, 24 k-points): from 5 s (bands at 43 k-points) to 27 s (bands at 283 k-points) on 16 vCPUs, summing to 90 s.", "BoltzTraP2, band interpolation and Boltzmann transport (12 atoms, 7 bands, 592 irreducible k-points): 27 s on 4 vCPUs (AMD EPYC).", "Together these used 26 vCPU-minutes."]}}